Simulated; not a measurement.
{"formula": "BaY2ZnO5", "space_group": "Pnma", "property": "electric field gradients and quadrupole couplings", "method": {"name": "r²SCAN", "program": "dft", "known_error": "In our tests on 74 crystals, 83 quadrupole couplings of various elements lay typically 10% from the measured ones, and within 25% four times in five, though small ones can be far off."}, "notes": ["The gradients are for atoms at rest. Vzz is the tensor's principal value of largest size. A coupling is the size of eQVzz/h, for the isotope's tabulated quadrupole moment Q (Stone, IAEA, INDC(NDS)-0833, 2021). A site's number counts its element's sites in the structure's order.", "The remaining notes are on the crystal's structure and ground state.", "The gap in r²SCAN is typically 20 to 30% too narrow, by our tests."], "structure": {"cell": {"a": 12.328, "b": 5.71, "c": 7.073}, "sites": [["Ba", "4c", 0.1004, 0.25, 0.0769], ["Y", "4c", 0.2079, 0.25, 0.6198], ["Y", "4c", 0.4255, 0.25, 0.8994], ["Zn", "4c", 0.3497, 0.25, 0.3087], ["O", "4c", 0.3993, 0.25, 0.5738], ["O", "8d", 0.0657, 0.5029, 0.6659], ["O", "8d", 0.2249, 0.4984, 0.358]], "relaxed_in": "r²SCAN", "starting_structure": "a measured one from the Crystallography Open Database"}, "values": {"sites": {"Ba": {"Vzz_1e21_V_per_m2": 11.4, "asymmetry": 0.05, "isotope": "137Ba", "quadrupole_coupling_size_MHz": 64.8, "highest_NQR_line_MHz": 32.4}, "Y1": {"Vzz_1e21_V_per_m2": 2.56, "asymmetry": 0.35}, "Y2": {"Vzz_1e21_V_per_m2": -0.93, "asymmetry": 0.45}, "Zn": {"Vzz_1e21_V_per_m2": 4.58, "asymmetry": 0.12, "Vzz_axis": "at 31° to its shortest bond (to O)", "isotope": "67Zn", "quadrupole_coupling_size_MHz": 13.5, "highest_NQR_line_MHz": 4.04}, "O1": {"Vzz_1e21_V_per_m2": 3.71, "asymmetry": 0.03, "isotope": "17O", "quadrupole_coupling_size_MHz": 2.3, "highest_NQR_line_MHz": 0.689}, "O2": {"Vzz_1e21_V_per_m2": 2.72, "asymmetry": 0.52, "isotope": "17O", "quadrupole_coupling_size_MHz": 1.68, "highest_NQR_line_MHz": 0.482}, "O3": {"Vzz_1e21_V_per_m2": 2.14, "asymmetry": 0.72, "isotope": "17O", "quadrupole_coupling_size_MHz": 1.33, "highest_NQR_line_MHz": 0.367}}}, "ground_state": {"method": "r²SCAN", "program": "dft", "energy_above_hull_meV_per_atom": 1, "magnetic_order": "none"}, "notes_on_the_results": {"notes": ["Among the atoms of Zn, Vzz lies along 2 different directions."]}, "run_times": {"this_property": ["r²SCAN single point with electric field gradients (36 atoms, 80 k-points): 15 s on 16 vCPUs (AMD EPYC)."]}}